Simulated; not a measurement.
{"formula": "NaLaSeS", "space_group": "R3m", "property": "orbital make-up of the electronic states", "method": {"name": "r²SCAN+rVV10, with Löwdin's projections of the states", "program": "our DFT code", "known_error": "In our tests on 61 crystals, our DFT code and VASP agreed within 0.05 eV on a centre and 1 point on a share nine times in ten, but another choice of orbitals often changes a share by 10 to 60% of itself, and typically moves a centre by 0.1 eV, or by 0.3 for an early metal's d and 0.7 for a metal's p."}, "notes": ["Our DFT code projects the states on free atoms' orbitals, made orthogonal by Löwdin's method, and our own script averages over energy, so counts and shares are approximate.", "A shell's centre is the mean energy of the middle 80% of its filled states, over all its element's atoms, and its marks are the means around their 10% and 90% points. Its count includes its share of the bonds, so a formally empty shell has one too.", "Energies are from the valence-band top, and states are counted down to −12 eV, or −17 for La 5d, Se 4p and S 3p. A shell may have gaps between its marks, so its centre is a mean and needn't be a level. Weight in a distant band can pull a mark far out, and the centre too.", "The shares of the highest filled and the lowest empty state are means over any states that are degenerate with them. Those within 0.3 eV can differ, since a flatter band nearby can outweigh that state.", "The rest of the states lies in shells that aren't named, such as most elements' outer s, or in no orbital, as between the atoms. Most metals' empty p shells aren't projected on, so their neighbours' counts and shares take in part of that weight.", "The d shell of La is wide enough to take in part of the neighbours' states, so its weight in the filled states can be too high.", "The f shell of La is empty in the free atom, so its count is mixed in from other states, and its weight in the filled states depends much on the projection.", "r²SCAN puts the empty f levels of La too low, so their share of the lowest empty states can be too high.", "These states are calculated without spin–orbit coupling, which would split Se 4p.", "The remaining notes are on the crystal's structure and ground state.", "The gap in r²SCAN+rVV10 is typically 20 to 30% too narrow, by our tests."], "structure": {"cell": {"a": 4.279, "c": 20.08}, "sites": [["Na", "3a", 0, 0, 0], ["La", "3a", 0, 0, 0.4949], ["Se", "3a", 0, 0, 0.2469], ["S", "3a", 0, 0, 0.7532]], "relaxed_in": "r²SCAN+rVV10", "starting_structure": "a calculated one from the Alexandria database"}, "values": {"filled_shells": {"La 5d": {"electrons_per_atom": 1.8, "centre_eV": null, "lower_mark_eV": null, "upper_mark_eV": -0.7}, "La 4f": {"electrons_per_atom": 0.2, "centre_eV": -0.71, "lower_mark_eV": -3.6, "upper_mark_eV": -0.2}, "Se 4p": {"electrons_per_atom": 4.9, "centre_eV": -0.96, "lower_mark_eV": -2.1, "upper_mark_eV": -0.3}, "S 3p": {"electrons_per_atom": 4.9, "centre_eV": -1.39, "lower_mark_eV": -2.3, "upper_mark_eV": -0.4}}, "shares_within_0.3_eV_of_the_valence_band_top_percent": {"Se 4p": 58, "S 3p": 32, "La 4f": 5, "La 5d": 3, "the rest": 3}, "shares_within_0.3_eV_of_the_conduction_band_bottom_percent": {"La 5d": 76, "S 3p": 6, "La 4f": 5, "Se 4p": 4, "the rest": 9}, "shares_of_the_highest_filled_state_percent": {"Se 4p": 54, "S 3p": 36, "La 4f": 7, "the rest": 2}, "shares_of_the_lowest_empty_state_percent": {"La 5d": 82, "S 3p": 6, "Se 4p": 3, "the rest": 10}}, "ground_state": {"method": "r²SCAN+rVV10", "program": "our DFT code", "energy_above_hull_meV_per_atom": 4, "magnetic_order": "none"}, "notes_on_the_results": {"notes": ["Part of La 5d lies far down, among the s bands, which pull its lower mark down to −10.8 eV, and can pull its centre too, which comes out at −2.47 eV, so neither is given as a value."]}, "run_times": {"this_property": ["Our DFT code, r²SCAN+rVV10 single point with density of states (4 atoms, 7×7×7 k-mesh, 15×15×15 k-mesh for the density of states): 11 s on 16 vCPUs (AMD EPYC)."]}}